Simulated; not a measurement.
{"formula": "Ru2HfGe", "space_group": "Fm-3m", "property": "optical response and colour of a metal", "method": {"name": "r²SCAN", "program": "dft", "known_error": "In our tests on 21 metals, its reflectance near 633 nm missed the measured one by 4 percentage points in the median, but by 19 to 28 in copper, TiN and AuAl₂, and in an earlier test by 38 in VN."}, "notes": ["The spectrum is that of independent particles, without local fields or spin–orbit coupling. The free electrons' damping isn't calculated, but taken as 0.1 eV. The transitions between bands are smeared by 0.1 eV, and their lifetimes, which would smooth peaks and dips, are left out.", "A reflectance is a flat surface's at normal incidence, and the colour is that of its mirror reflection in daylight. They and ε are means over polarisations. The film is free-standing and has that mean ε, and the sunlight is AM1.5G. The sphere is far smaller than the wavelength, and a value for a range is a mean over photon energy. The dip is the lowest clear local minimum from 390 to 750 nm, and its place is only rough."], "caution": "Some of these results are doubtful; see the notes after them.", "structure": {"cell": {"a": 6.215}, "sites": [["Ru", "8c", 0.25, 0.25, 0.25], ["Hf", "4a", 0, 0, 0], ["Ge", "4b", 0.5, 0.5, 0.5]], "relaxed_in": "r²SCAN", "starting_structure": "a calculated one from the Open Quantum Materials Database"}, "values": {"unscreened_plasma_energy_of_free_electrons_eV": null, "lowest_plasmon_eV": null, "interband_onset_eV": null, "reflectance_percent": {"450 nm": 45, "550 nm": 52, "633 nm": 51, "650 nm": 51}, "permittivity_at_633_nm": {"ε1": 24, "ε2": 20}, "dip_in_reflectance": {"wavelength_nm": 440, "reflectance_percent": 44}, "interband_ε2": {"0.5 eV": 7.2, "0.75 eV": 6.6, "1 eV": 6.3, "1.25 eV": 8.0, "1.5 eV": 17, "2 eV": 20, "3 eV": 16, "5 eV": 24}, "colour_CIELAB": {"L*": 77, "a*": -4, "b*": 5, "C*": 6}, "sunlight_absorbed_by_an_opaque_piece_percent": 50, "daylight_through_a_10_nm_film_percent": 16, "absorption_of_a_small_sphere_in_water_um2_per_um3": {"400 to 700 nm": 6.5, "700 to 1350 nm": 1.4}, "mean_interband_ε2_from_800_to_2500_nm": 8.6}, "ground_state": {"method": "r²SCAN", "program": "dft", "energy_above_hull_meV_per_atom": 0, "magnetic_order": "none"}, "notes_on_the_results": {"notes": ["In this method it is a semimetal, whose few free carriers depend on how the Fermi level is smeared. Their plasma energy comes out about 0.5 eV, which is too rough to count as a value, and the plasmon gets none either.", "Up to 8 eV, the mean ε₂ of the transitions between bands has local peaks of 27 at 2.4 eV, 32 at 3.5 eV, 24 at 5.0 eV and 10 at 7.6 eV. It is already over 1 at 0.3 eV, the lowest energy that is looked at, so no onset is given.", "Between 0.5 and 5 eV, a small sphere of it in water absorbs with its most prominent peak at 4.20 eV, where its cross-section for each volume is 23 μm² per μm³ and ε is 4.6 + 15i. The sphere's plasmon needs ε₁ near −3.5 and a small ε₂.", "The remaining notes are on the crystal's structure and ground state.", "The ground state's bands, in r²SCAN, touch or overlap only slightly, and that functional can close a real gap."]}, "run_times": {"this_property": ["r²SCAN single point with independent-particle optics (4 atoms, 1,024 k-points, 34 empty bands, k·p interpolation between the k-points): 1.7 min on 4 vCPUs (AMD EPYC)."]}}